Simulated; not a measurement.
{"formula": "C4H8N10O6", "space_group": "P2_1/c", "property": "Bader charges", "method": {"name": "r²SCAN+rVV10, with Bader's analysis of the density", "program": "our DFT code", "known_error": "In our tests on over 100 crystals, our DFT code's and VASP's mean charges of an element differed by 0.01 e in the median, and by about 0.3 e at most, in perchlorates, where our DFT code's match a calculation with all the electrons."}, "notes": ["Sites are numbered by element in the order of the structure's list, and are given only where an element's atoms differ by 0.05 e or more.", "A Bader charge is not an oxidation state: in a salt it's usually smaller, and in an alloy it also counts how the atoms share the space.", "Our own script averages the atoms' charges, and gives any maximum of the density on a bond between two like atoms of a non-metal or metalloid to those atoms.", "The remaining notes are on the crystal's structure and ground state.", "In a crystal of molecules, the gap in r²SCAN+rVV10 was typically 35 to 45% narrower than by G₀W₀ in our tests."], "structure": {"cell": {"a": 5.011, "b": 17.902, "c": 6.25, "beta": 114.84}, "sites": [["C", "4e", 0.0698, 0.0331, 0.0632], ["C", "4e", 0.4097, 0.1088, 0.2904], ["H", "4e", 0.0975, 0.1986, 0.2025], ["H", "4e", 0.0607, 0.091, 0.6062], ["H", "4e", 0.3621, 0.1232, 0.7759], ["H", "4e", 0.5166, 0.5053, 0.755], ["O", "4e", 0.045, 0.7143, 0.8146], ["O", "4e", 0.2693, 0.0783, 0.6917], ["O", "4e", 0.4942, 0.7455, 0.0481], ["N", "4e", 0.0653, 0.5968, 0.4537], ["N", "4e", 0.1489, 0.1436, 0.187], ["N", "4e", 0.2928, 0.6993, -0.0271], ["N", "4e", 0.3217, 0.6292, 0.0527], ["N", "4e", 0.3605, 0.0376, 0.211]], "relaxed_in": "r²SCAN+rVV10", "starting_structure": "a measured one from the Crystallography Open Database"}, "values": {"mean_charges_e": {"C": 1.41, "H": 0.6, "O": -0.77, "N": -0.59}, "charges_of_unlike_sites_e": {"C1": 1.16, "C2": 1.67, "H1": 0.58, "H2": 0.63, "H3": 0.61, "H4": 0.58, "O1": -0.56, "O2": -1.24, "O3": -0.52, "N1": -0.7, "N2": -0.84, "N3": 0.66, "N4": -0.7, "N5": -1.34}, "mean_basin_volumes_Å3": {"C": 5.6, "H": 2.1, "O": 15.8, "N": 12.0}}, "ground_state": {"method": "r²SCAN+rVV10", "program": "our DFT code", "energy_above_hull_meV_per_atom": 386, "magnetic_order": "none"}, "notes_on_the_results": {"notes": ["The remaining notes are on the crystal's structure and ground state.", "Its volume ends 7% smaller than in the measured structure from which it began. The calculation leaves out thermal and zero-point expansion."]}, "run_times": {"this_property": ["Our DFT code, r²SCAN+rVV10 single point with Bader charges (56 atoms, 84 k-points): 61 s on 16 vCPUs (Intel Xeon)."]}}